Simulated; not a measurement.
{"formula": "CsAuCl2", "space_group": "P6_3/mmc", "property": "band gap", "method": {"name": "HSE06, without phonons or spin–orbit coupling, but for the values that name the coupling", "program": "dft"}, "notes": ["The change that spin–orbit coupling makes to the gap is from HSE06 made self-consistent with it."], "values": {"band_gap_eV": 4.98, "gap_type": "direct", "valence_top_at": "Γ", "conduction_bottom_at": "Γ", "least_direct_gap_eV": 4.98, "band_gap_with_spin_orbit_eV": 4.73, "least_direct_gap_with_spin_orbit_eV": 4.73}, "structure": {"cell": {"a": 5.605, "c": 13.879}, "sites": [["Cs", "2a", 0, 0, 0], ["Au", "2c", "1/3", "2/3", 0.25], ["Cl", "4f", "1/3", "2/3", 0.0868]], "relaxed_in": "r²SCAN+rVV10", "starting_structure": "a calculated one, made by putting other elements into a structure from the Materials Project or the Crystallography Open Database and relaxing it with the learned potential PET-OMat"}, "ground_state": {"method": "r²SCAN+rVV10", "program": "dft", "energy_above_hull_meV_per_atom": 167, "band_gap_eV": 3.94, "band_gap_with_spin_orbit_eV": 3.67, "magnetic_order": "none"}, "notes_on_the_results": {"on_the_method": {"known_error": "In our tests on ten ionic halides to which it gave 4 to 6 eV, HSE06 was 1.1 to 2.6 eV narrower than the measured band gap."}}, "run_times": {"this_property": ["HSE06 single point with band energies (8 atoms, 32 k-points, bands at 3 k-points): 27 s on 16 vCPUs (Intel Xeon).", "HSE06 single point (8 atoms, 18 k-points): 12 s on 16 vCPUs (Intel Xeon).", "HSE06+SOC single point (8 atoms, 18 k-points): 23 s on 16 vCPUs (AMD EPYC).", "Together these used 17 vCPU-minutes."]}}